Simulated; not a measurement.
{"fragment": "N", "formula": "N", "covered_by": "F*, 12 in the cell, or 11.8 a nm²", "face": "Ru(0001)", "about": "Part of a network of reactions for the thermal atomic layer deposition of Ru on itself. The slab was cut from the crystal at rev-vdW-DF2's lattice (a = 2.711, c = 4.276 Å), and is 6.4 Å thick, with its lowest 50% of atoms held. In rev-vdW-DF2's tests of this slab with Cl, CO and an adatom, a finer k-mesh than the energies' moved an energy of adsorption by up to 0.01 eV (0.5%), a wider cell (where the site was the same) by 0.01 eV (0.6%), and more held layers by 0.07 eV (3.3%), where the percentages are of those energies' mean size.", "method": "Plane-wave PAW DFT in our DFT code. rev-vdW-DF2 made the structures and vibrations, from starts that learned potentials proposed, and r²SCAN+rVV10, optB88-vdW and RPBE are single points on those structures. optB88-vdW is close kin to rev-vdW-DF2, so their agreement shows little. RPBE has no dispersion, so it binds large fragments too weakly, to the slab and to each other. A star marks what is adsorbed. Energies are electronic, with no zero-point energy unless they say so. PET-MAD ran with D3 dispersion. The slab is Ru64, with its lowest 32 atoms held, in a cell of 1.02 nm² by 22.5 Å, with a dipole correction. Its k-mesh is 2×2 shifted for structures and 3×3 shifted for energies, which are extrapolated from a Gaussian smearing of 0.2 eV. Each energy had a search for lower electronic states. rev-vdW-DF2's also tested for a magnet, and the other methods have spin only where it found one. In a bond or a structure the slab's atoms are marked (s) and the layer's (l), and z is from the slab's highest atom under the layer alone. Atoms count as bonded within 1.22 times the sum of their covalent radii plus 0.1 Å, and hollows of different stacking aren't told apart. Wavenumbers are with the slab held still, so by the reduced mass the stretch of a bond to one of its atoms is too low, by up to about half where that atom is much the lighter. The layer is held still too, so the stretch of a heavy atom's bond to one of its light atoms can be several times too low. The layer's copies are spectators, and whatever the equation names is added to them. Every structure has that same count, which stay whole on the slab but are arranged anew, and its energy is taken against the layer alone, as its own search arranged it, which needn't be the lowest way. What is added can squeeze the spectators into the rest of a small cell, which can cost more than on a wide face at this coverage. Only a metal atom that is added, bare or in a complex, may bond to spectators, and not if one of its ligands is their like. Any other bond to one counts as another species, and so as another step. Whether such a layer would form, or last at a process's temperature, isn't tested here.", "the_layer_alone_in_rev-vdW-DF2": {"copies_by_their_bonds": {"F to 3 Ru": 8, "F to 1 Ru": 4}}, "known_errors": ["Against 9 binding energies of H, O and small molecules on Ru, Rh and Ir, derived from measurements, the mean absolute error was 0.33 eV (29% of the mean size) in rev-vdW-DF2, 0.49 (43%) in r²SCAN+rVV10, 0.33 (29%) in optB88-vdW and 0.29 (25%) in RPBE. In rev-vdW-DF2, all of them were too strong. RPBE's error is mostly that of NH₃ and two alkanes, which it binds too weakly or not at all. In rev-vdW-DF2, 7 differences between them of over 0.2 eV (0.61 on average) were 25% off, and 100% had the right sign. So rev-vdW-DF2 missed our pass mark (0.2 eV and 25%, with differences under 50% off and 85% right in sign). Trends between faces are barely tested. No measured case had a halogen, a precursor or a large ligand, or was on Mo or a compound.", "That check is of clean faces. Among spectators only two values were checked, water's binding among O on Ru and CO's barrier to burning among O on Rh (with 0.44 of a layer, against the measured 0.5), and the mean absolute error was 0.18 eV (20% of the mean size) in rev-vdW-DF2, 0.33 (37%) in r²SCAN+rVV10, 0.18 (21%) in optB88-vdW and 0.27 (30%) in RPBE. These are too few for a pass.", "A lower arrangement may exist. A fragment that is no step's reactant has seldom had such a start.", "Of 161 random states and tops on covered faces, a search twice as long from another seed found one lower by over 0.1 eV for 29 (18%), by 1.12 eV at most, and only a higher one for 25. It found one for 1 of the 2 that had none.", "In 14 random cases with no spin in the narrower cells, VASP's r²SCAN+rVV10 gave the saddles' heights over their two ends within 0.008 eV of this program's on average (1.0% of their mean size), and 0.04 eV at worst."], "search": "The learned potential PET-MAD relaxed 56 starts, and then 32 changes to the lowest. Another learned potential relaxed the lowest again. DFT relaxed 5 of the proposed structures.", "reaction": "NH3(g) → N* + 1.5 H2(g)", "its_energy_eV": {"covered": {"rev-vdW-DF2": 0.64, "r²SCAN+rVV10": 0.93, "optB88-vdW": 0.67, "RPBE": 1.05, "range": "0.41 eV, 50% of their mean size (0.29 eV without RPBE)", "signs": "agree"}, "clean": {"rev-vdW-DF2": -0.37, "r²SCAN+rVV10": -0.38, "optB88-vdW": -0.38, "RPBE": 0.05}}, "rise_from_the_clean_face_eV": {"rev-vdW-DF2": 1.01, "r²SCAN+rVV10": 1.31, "optB88-vdW": 1.05, "RPBE": 0.99, "range": "0.32 eV, 29% of their mean size (0.30 eV without RPBE)", "signs": "agree"}, "in_rev-vdW-DF2": {"bonded": "N to 3 Ru", "bonded_on_the_clean_face": "N to 3 Ru", "bonds_to_the_slab_Å": {"N1–Ru(s)": [1.91, 1.92, 1.92]}, "bader_charge_e": -0.73, "work_function_eV": {"the_layer_alone": 7.5, "with_it": 7.96}, "wavenumbers_cm-1": "501 510 564", "to_the_nearest_spectators_Å": ["N1–F(l) 3.08", "N1–F(l) 3.09", "N1–F(l) 3.09"], "structure_Å": "N1 0.00 0.00 0.98; Ru(s) -1.42 -0.81 -0.01; Ru(s) -0.01 1.64 -0.01; Ru(s) 1.42 -0.82 -0.01; F(l) 2.61 -1.51 1.61; F(l) -2.63 -1.49 1.61; F(l) -0.03 3.03 1.61"}, "run_times": ["a search for a fragment's layers with the learned potential PET-MAD (88 atoms): 1,569 s on 16 vCPUs (AMD EPYC).", "anneals by molecular dynamics, and relaxations with a learned potential, and not DFT (76 atoms): 120 s on one shared H100.", "relaxations with a learned potential, and not DFT, 2 runs (76 to 77 atoms): 1 to 2 s each on one shared H100.", "rev-vdW-DF2 relaxation of a slab in our DFT code, 9 runs (76 to 77 atoms): 44 to 194 s each on 16 vCPUs (AMD EPYC, Intel Xeon).", "rev-vdW-DF2 single point on a slab in our DFT code, with a search for lower electronic states, 3 runs (76 to 77 atoms): 32 to 321 s each on 16 vCPUs (AMD EPYC, Intel Xeon).", "a search for a fragment's poses with the learned potential PET-MAD (65 atoms): 30 s on 16 vCPUs (AMD EPYC).", "a search for a fragment's poses among spectators with the learned potential PET-MAD (77 atoms): 154 s on 16 vCPUs (Intel Xeon).", "r²SCAN+rVV10 single point on a slab in our DFT code, with a search for lower electronic states, 2 runs (76 to 77 atoms): 122 to 148 s each on 16 vCPUs (AMD EPYC).", "optB88-vdW single point on a slab in our DFT code, with a search for lower electronic states, 2 runs (76 to 77 atoms): 39 to 53 s each on 16 vCPUs (AMD EPYC).", "RPBE single point on a slab in our DFT code, with a search for lower electronic states, 2 runs (76 to 77 atoms): 35 to 69 s each on 16 vCPUs (AMD EPYC, Intel Xeon).", "rev-vdW-DF2 force constants of an adsorbate by finite differences in our DFT code (77 atoms): 122 s on 16 vCPUs (Intel Xeon)."]}